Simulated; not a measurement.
{"formula": "Sr2TaN3", "space_group": "C2/c", "property": "dielectric response", "method": {"name": "r²SCAN perturbation theory, at 0 K", "program": "dft"}, "notes": ["The indices and the reflectance, at normal incidence, hold well below the gap and above the vibrations, and the polarisability is by Clausius and Mossotti's relation. A single permittivity is a mean over directions, and the single index and the reflectance follow from the mean electronic permittivity. The principal indices are listed lowest first, and the birefringence is their spread.", "Tensors have x along a and y in the plane of a and b, and a Born tensor is that of the atom at its site's listed position, with a row for each direction of the field. An element's sites are numbered in the structure's order.", "The listed frequencies are harmonic, at Γ and transverse, with each degenerate set given once. Stability away from Γ wasn't calculated.", "The values leave out spin–orbit coupling.", "The remaining notes are on the crystal's structure and ground state.", "The gap in r²SCAN is typically 20 to 30% too narrow, by our tests."], "caution": "Some of these results are doubtful; see the notes after them.", "structure": {"cell": {"a": 6.014, "b": 11.276, "c": 12.593, "beta": 92.23}, "sites": [["Sr", "8f", 0.2309, 0.116, 0.4234], ["Sr", "8f", 0.2445, 0.2013, 0.8594], ["Ta", "8f", 0.2347, 0.4982, 0.3364], ["N", "4e", 0, 0.5822, 0.25], ["N", "4e", 0, 0.9999, 0.25], ["N", "8f", 0.1714, 0.3373, 0.3745], ["N", "8f", 0.2117, 0.0934, 0.0411]], "relaxed_in": "r²SCAN", "starting_structure": "a measured one from the Crystallography Open Database"}, "values": {"static_permittivity": 14.1, "electronic_permittivity": 5.3, "ionic_permittivity": 8.83, "refractive_index": 2.3, "principal_refractive_indices": [2.265, 2.311, 2.329], "birefringence": 0.064, "reflectance_below_the_gap": 0.155, "electronic_polarisability_Å3_per_formula_unit": 15.0, "static_permittivity_tensor": [[15.8, 0, 0.1], [0, 12.4, 0], [0.1, 0, 14.2]], "electronic_permittivity_tensor": [[5.4, 0, -0.04], [0, 5.13, 0], [-0.04, 0, 5.36]], "born_charges_e": [{"site": "Sr1", "mean": 2.31, "tensor": [[2.18, 0, -0.06], [-0.01, 2.32, -0.29], [0.1, -0.2, 2.42]]}, {"site": "Sr2", "mean": 2.56, "tensor": [[2.42, -0.06, 0.06], [-0.12, 2.78, 0.1], [-0.06, -0.11, 2.48]]}, {"site": "Ta", "mean": 3.37, "tensor": [[3.75, -0.22, -0.07], [0.25, 2.91, 0.29], [-0.13, -0.12, 3.45]]}, {"site": "N1", "mean": -2.67, "tensor": [[-3.58, 0, -1.8], [0, -1.81, 0], [-1.33, 0, -2.63]]}, {"site": "N2", "mean": -2.85, "tensor": [[-4.72, 0, 2.01], [0, -1.02, 0], [2.05, 0, -2.81]]}, {"site": "N3", "mean": -2.7, "tensor": [[-2.13, -0.53, 0.05], [-0.37, -3.84, 0.64], [-0.01, 0.71, -2.12]]}, {"site": "N4", "mean": -2.78, "tensor": [[-2.07, 0.09, -0.09], [0.25, -2.76, 1.05], [-0.27, 1.09, -3.52]]}], "infrared_active_frequencies_cm-1": [67, 70, 99, 100, 101, 123, 135, 136, 143, 144, 157, 166, 168, 175, 180, 209, 229, 263, 266, 304, 311, 318, 324, 356, 398, 404, 494, 678, 704, 706, 742, 835, 948], "permittivity_that_each_adds": [0.24, 0.03, 0.19, 0.67, 0.9, 0.1, 1.07, 0.14, 0.23, 0.14, 0.81, 0.24, 0.32, 0.02, 0.57, 0.0, 0.08, 0.22, 0.05, 0.61, 0.01, 0.18, 0.35, 0.02, 0.08, 0.02, 0.13, 0.06, 0.43, 0.45, 0.45, 0.0, 0.04], "other_optical_frequencies_cm-1": [43, 70, 82, 98, 98, 104, 109, 129, 133, 135, 138, 152, 159, 163, 166, 174, 174, 189, 196, 218, 272, 283, 307, 343, 347, 358, 369, 387, 392, 492, 679, 685, 727, 787, 821, 955], "highest_polar_longitudinal_frequency_cm-1": 966}, "ground_state": {"method": "r²SCAN", "program": "dft", "energy_above_hull_meV_per_atom": 0, "magnetic_order": "none"}, "notes_on_the_results": {"notes": ["The k-mesh may be coarse for the vibrations. It wasn't refined further, since a small error in their forces would change the static permittivity by under 4%.", "Of the 8.83 that the ions add to the mean permittivity, 1.07 comes from the vibration at 135 cm⁻¹ (kinetic energy 71% Sr, 14% Ta and 14% N), 0.90 from that at 101 cm⁻¹ (79% Sr and 12% Ta) and 0.81 from that at 157 cm⁻¹ (75% Sr and 18% Ta). The lowest vibration that adds 0.1 or more is at 67 cm⁻¹ (60% Sr and 32% Ta), and adds 0.24. The polar vibrations' mean frequency, weighted by what each adds and taken over inverse squares, is 146 cm⁻¹.", "The lowest optical vibration's kinetic energy is 53% Ta, 34% Sr and 13% N, and the highest one's 99% N.", "The structure's symmetry forbids piezoelectricity.", "The remaining notes are on the crystal's structure and ground state.", "An estimate puts this formula's other structure higher. It rests on a stored DFT result in the DFT code's r²SCAN+rVV10, shifted by a fit to the scale of the DFT code's r²SCAN. Only the shift depends on a structure that a learned potential relaxed."], "on_the_method": {"known_error": "In our tests against measurements, in r²SCAN, electronic permittivities over 5, in transition metals' compounds, were typically 16% too high (12 crystals), and static ones under 20 in those compounds were 13% off (10, mostly measured at room temperature)."}}, "run_times": {"this_property": ["r²SCAN DFPT Γ-point phonons, permittivity and Born charges with their ground state (24 atoms, 40 k-points, further k-points of its own for the field's response): 67 s on 16 vCPUs (AMD EPYC)."]}}